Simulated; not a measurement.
{"formula": "ScAlCr2S6", "space_group": "R3", "property": "Bader charges", "method": {"name": "r²SCAN, with Bader's analysis of the density", "program": "our DFT code", "known_error": "In our tests on over 100 crystals, our DFT code's and VASP's mean charges of an element differed by 0.01 e in the median, and by about 0.3 e at most, in perchlorates, where our DFT code's match a calculation with all the electrons."}, "notes": ["A Bader charge is not an oxidation state: in a salt it's usually smaller, and in an alloy it also counts how the atoms share the space.", "Our own script averages the atoms' charges, and gives any maximum of the density on a bond between two like atoms of a non-metal or metalloid to those atoms.", "The remaining notes are on the crystal's structure and ground state.", "r²SCAN can choose the wrong magnetic order, or give one to a crystal that really has none."], "caution": "The crystal's structure or ground state is in some doubt; see the notes after the results.", "structure": {"cell": {"a": 6.132, "c": 16.691}, "sites": [["Sc", "3a", 0, 0, 0], ["Al", "3a", 0, 0, 0.4987], ["Cr", "3a", 0, 0, 0.3075], ["Cr", "3a", 0, 0, 0.8091], ["S", "9b", 0.003, 0.3189, 0.8997], ["S", "9b", 0.0173, 0.7076, 0.4049]], "relaxed_in": "r²SCAN", "starting_structure": "a calculated one from the Alexandria database"}, "values": {"mean_charges_e": {"Sc": 1.88, "Al": 2.37, "Cr": 1.42, "S": -1.18}, "mean_basin_volumes_Å3": {"Sc": 9.9, "Al": 4.6, "Cr": 9.9, "S": 24.5}}, "ground_state": {"method": "r²SCAN", "program": "our DFT code", "energy_above_hull_meV_per_atom": 68, "magnetic_order": "ferromagnetic"}, "notes_on_the_results": {"notes": ["The remaining notes are on the crystal's structure and ground state.", "Without a U, the gap in r²SCAN of a compound with moments on an open d shell can be several times too narrow."]}, "run_times": {"this_property": ["Our DFT code, r²SCAN single point with Bader charges (10 atoms, 256 k-points, spin-polarised): 20 s on 16 vCPUs (AMD EPYC)."]}}